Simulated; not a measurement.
{"formula": "Tl", "space_group": "P6_3/mmc", "property": "relaxed structure and ground state", "method": {"name": "PBE+D3", "program": "dft", "in_general": "The crystal is relaxed with density functional theory in a plane-wave PAW code, using PBE+D3, with spin. That is PBE, a GGA functional, with the D3(BJ) correction for dispersion forces. DFT starts from a learned potential's guess (PET-MAD or PET-OMat) where that lies near the starting structure, and from the starting structure too where the guess goes far. A few collinear magnetic orders are tried wherever a moment survives, and the relaxation keeps the starting symmetry unless such an order lowers it. All this is at 0 K, for perfectly ordered crystals, without zero-point energy, spin–orbit coupling or a Hubbard U."}, "structure": {"cell": {"a": 3.504, "c": 5.559}, "sites": [["Tl", "2c", "1/3", "2/3", 0.25]], "relaxed_in": "PBE+D3", "starting_structure": "a measured one from the Crystallography Open Database", "before_relaxation": {"space_group": "P6_3/mmc", "cell": {"a": 3.456, "c": 5.525}, "sites": [["Tl", "2c", "1/3", "2/3", 0.25]]}}, "values": {"volume_Å3_per_atom": 29.56, "density_g_per_cm3": 11.48, "formation_energy_eV_per_atom": 0.0, "band_gap_eV": 0.0, "magnetic_order": "none"}, "measured": ["Measured at 297 K: a = 3.456 Å and c = 5.525 Å (Wyckoff, Crystal Structures, volume 1, 1963; COD 9008519). The relaxed volume is 3.4% larger."], "notes_on_the_results": {"notes": ["Relaxed Tl: space group P6_3/mmc, 2 atoms in the primitive cell, 29.56 Å³ per atom, 11.48 g/cm³", "Neighbours: Tl has 12 Tl (6 at 3.44 and 6 at 3.50 Å) [anticuboctahedron].", "Formation energy: 0.000 eV per atom, from hcp Tl (space group P6_3/mmc).", "Magnetism: no moments survive from a start with parallel spins.", "Band gap (PBE+D3): none, so it is a metal. The density of states at the Fermi level, averaged over about 0.1 eV, is 0.42 per eV per atom."]}, "run_times": {"this_calculation": ["PBE+D3 single point (2 atoms, 196 k-points, spin-polarised): 2 s on 4 vCPUs (AMD EPYC).", "PBE+D3 relaxation, 2 runs (2 atoms, 6 steps): 5 s (1,764 k-points) and 13 s (4,332 k-points) on 4 vCPUs (AMD EPYC).", "PBE+D3 single point with band energies (2 atoms, 847 k-points, bands at 300 k-points): 4 s on 4 vCPUs (Intel Xeon).", "s-dftd3, D3 dispersion energies at several volumes (2 atoms): 1 s on 4 vCPUs (AMD EPYC).", "Together these used 1.7 vCPU-minutes."]}}